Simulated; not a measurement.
{"formula": "TlAlO2", "space_group": "Fd-3m", "property": "band gap", "method": {"name": "HSE06, without phonons or spin–orbit coupling, but for the values that name the coupling", "program": "dft", "known_error": "In our tests on 56 compounds of Tl, Pb or Bi, HSE06 without spin–orbit coupling missed the measured gap by 0.5 eV on average, and was usually too wide."}, "notes": ["HSE06's band edges were sought on its k-mesh, at points where the ground state's bands lie at or near their edges, and where its own levels pointed to a narrower gap. So a place that symmetry doesn't fix is usually taken from those bands, and is only rough.", "The change that spin–orbit coupling makes to the gap is from HSE06 made self-consistent with it.", "In our tests on 16 gaps under 4 eV, HSE06 with the coupling was 0.2 eV narrower than measured on average, and it can be 1 eV narrower in an ionic crystal.", "Coordinates of k are in the reciprocal axes of the conventional cell.", "The remaining notes are on the crystal's structure and ground state.", "A real form can lie above another if it is made at high pressure or temperature. DFT can also misrank two forms, as r²SCAN puts rutile above anatase, and hcp Co above bcc."], "caution": "The crystal's structure or ground state is in some doubt; see the notes after the results.", "values": {"band_gap_eV": 3.44, "gap_type": "indirect", "valence_top_at": "L", "conduction_bottom_at": "near k = (0.63, 0.63, 0)", "least_direct_gap_eV": 3.71, "least_direct_gap_at": "near k = (0.6, 0.6, 0.21)", "band_gap_with_spin_orbit_eV": 2.87, "gap_type_with_spin_orbit": "direct, or nearly so", "least_direct_gap_with_spin_orbit_eV": 2.87}, "structure": {"origin_choice": 2, "cell": {"a": 7.997}, "sites": [["Tl", "8a", 0.125, 0.125, 0.125], ["Al", "8b", 0.375, 0.375, 0.375], ["O", "16d", 0.5, 0.5, 0.5]], "relaxed_in": "r²SCAN", "starting_structure": "a measured one from the Crystallography Open Database"}, "ground_state": {"method": "r²SCAN", "program": "dft", "energy_above_hull_meV_per_atom": 58, "band_gap_eV": 2.64, "band_gap_with_spin_orbit_eV": 2.01, "magnetic_order": "none"}, "notes_on_the_results": {"notes": ["The remaining notes are on the crystal's structure and ground state.", "Its volume ends 7% larger than in the measured structure from which it began, which is beyond the usual error.", "The crystal's relaxation began in space group R-3m with 8 atoms in the primitive cell, and ended within 0.03 Å of the higher symmetry of space group Fd-3m.", "The crystal lies 58 meV per atom above another structure of this formula, one from Alexandria in space group R32."]}, "run_times": {"this_property": ["HSE06 single point with band energies, 2 runs (8 atoms): 8 s (3×3×3 k-mesh, bands at 3 k-points) and 11 s (4×4×4 k-mesh, bands at 4 k-points) on 16 vCPUs (AMD EPYC).", "HSE06+SOC single point with band energies (8 atoms, 3×3×3 k-mesh, bands at 3 k-points): 23 s on 16 vCPUs (AMD EPYC).", "Together these used 11 vCPU-minutes."]}}